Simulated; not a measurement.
{"formula": "HfRh6Ge3P", "space_group": "P-6m2", "property": "relaxed structure and formation energy", "method": {"name": "r²SCAN", "program": "dft", "known_error": "On alloys and other crystals with few anions or none in our tests, it missed measured formation enthalpies by 0.05 eV per atom and volumes by 1.5% on average. Its competing phases and elements may have used any of our builds. Put on one zero, their energies agreed within 0.13 meV per atom in nine of ten, but about one magnetic run in fifty ended in another state."}, "notes": ["A learned potential took the relaxation's first steps, and DFT finished it. No distortion of lower symmetry was looked for, except any that an order of spins or orbitals brings, so the crystal may be unstable against one.", "The values with spin–orbit coupling rest on a further run, with no atom moved. All the others leave it out.", "The hull is built from a list of measured and predicted phases of these elements, in the same method. Most of those were relaxed by a learned potential and then loosely by DFT, which in a few left the potential's cell as it was.", "In our tests the cohesive energies of 22 transition metals missed by 0.4 eV per atom on average, and a compound carries its elements' errors in proportion.", "The states at the Fermi level are averaged over about 0.1 eV.", "A label such as Rh1 counts that element's sites, in the structure's order.", "Our list of phases has no other structure of this formula, so none was compared."], "structure": {"cell": {"a": 7.037, "c": 3.759}, "sites": [["Hf", "1a", 0, 0, 0], ["Rh", "3j", 0.5272, 0.4728, 0], ["Rh", "3k", 0.1986, 0.8014, 0.5], ["Ge", "3k", 0.8059, 0.1941, 0.5], ["P", "1c", "1/3", "2/3", 0]], "relaxed_in": "r²SCAN", "before_relaxation": {"source": "a calculated one, made by putting other elements into a structure from the Materials Project or the Crystallography Open Database and relaxing it with the learned potential PET-OMat", "space_group": "P-6m2", "cell": {"a": 7.103, "c": 3.772}, "sites": [["Hf", "1a", 0, 0, 0], ["Rh", "3j", 0.5272, 0.4728, 0], ["Rh", "3k", 0.1983, 0.8017, 0.5], ["Ge", "3k", 0.8053, 0.1947, 0.5], ["P", "1c", "1/3", "2/3", 0]]}}, "values": {"formation_energy_eV_per_atom": -0.702, "energy_above_hull_meV_per_atom": 72, "cohesive_energy_eV_per_atom": 5.61, "band_gap_eV": 0.0, "states_at_fermi_level_per_eV_per_atom": 0.46, "unenhanced_sommerfeld_coefficient_mJ_per_K2_per_mol_of_atoms": 1.09, "density_g_per_cm3": 10.76, "volume_Å3_per_atom": 14.65, "magnetic_order": "none", "formation_energy_with_spin_orbit_eV_per_atom": -0.698, "band_gap_with_spin_orbit_eV": 0.0, "states_at_fermi_level_with_spin_orbit_per_eV_per_atom": 0.46, "dimensions_of_bonding": 3, "is_polar": false, "nearest_neighbours_Å": {"Rh–P": 2.36, "Rh–Ge": 2.39, "Hf–Ge": 3.02}, "neighbours": {"Hf": "6 Ge at 3.02 Å, 6 Rh at 3.06 Å and 2 Hf at 3.76 Å [6 more Rh at 3.53 Å]", "Rh1": "1 P at 2.36 Å, 4 Ge at 2.53 Å and 6 Rh (4 at 2.82 and 2 at 2.94 Å)", "Rh2": "2 Ge at 2.39 Å, 2 P at 2.50 Å, 6 Rh (4 at 2.82 and 2 at 2.84 Å) and 2 Hf at 3.06 Å", "Ge": "6 Rh (2 at 2.39 and 4 at 2.53 Å), 2 Ge at 2.94 Å and 2 Hf at 3.02 Å", "P": "9 Rh (3 at 2.36 and 6 at 2.50 Å) [PRh₉ tricapped trigonal prism]"}, "lowest_mixture_of_other_formulas": [{"formula": "RhGe", "space_group": "Pnma", "share_of_atoms": 0.485, "formation_energy_eV_per_atom": -0.558, "structure_is_from": "the Materials Project"}, {"formula": "Hf2Rh5Ge", "space_group": "Pbam", "share_of_atoms": 0.242, "formation_energy_eV_per_atom": -0.948, "structure_is_from": "Alexandria"}, {"formula": "Rh2P", "space_group": "Fm-3m", "share_of_atoms": 0.182, "formation_energy_eV_per_atom": -0.844, "structure_is_from": "the Materials Project"}, {"formula": "HfRhP", "space_group": "Pnma", "share_of_atoms": 0.091, "formation_energy_eV_per_atom": -1.32, "structure_is_by_analogy": true}], "energy_above_that_mixture_meV_per_atom": 72}, "notes_on_the_results": {"notes": ["The formation energy is relative to hcp Hf, fcc Rh, diamond Ge and black P (measured enthalpies usually start from red P or else from white P, which lies higher).", "No lower state came from starting with parallel spins."]}, "run_times": {"relaxation_and_ground_state": ["The learned potential PET-MAD, first guess at the structure, which DFT may not use (11 atoms): 9 s on 4 vCPUs (Intel Xeon).", "r²SCAN single point, 5 runs (11 atoms): from 15 s (250 k-points, light settings) to 28 s (250 k-points, spin-polarised, light settings) on 4 vCPUs (AMD EPYC), summing to 1.8 min.", "r²SCAN relaxation (11 atoms, 270 k-points, 4 steps): 32 s on 4 vCPUs (AMD EPYC).", "r²SCAN single point with band energies (11 atoms, 396 k-points, bands at 148 k-points): 21 s on 16 vCPUs (AMD EPYC).", "r²SCAN single point with density of states (11 atoms, 128 k-points, 1,024-point k-mesh for the density of states): 28 s on 4 vCPUs (AMD EPYC).", "r²SCAN+SOC single point with density of states (11 atoms, 128 k-points, 1,024-point k-mesh for the density of states): 32 s on 16 vCPUs (AMD EPYC).", "Together these used 26 vCPU-minutes."]}}